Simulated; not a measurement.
{"formula": "NaPbF5", "space_group": "C2/c", "property": "relaxed structure and formation energy", "method": {"name": "r²SCAN", "program": "dft", "known_error": "On oxides and halides in our tests, it missed measured formation enthalpies by 0.07 eV per atom and volumes by 1% on average. Its competing phases and elements may have used any of our builds. Put on one zero, their energies agreed within 0.13 meV per atom in nine of ten, but about one magnetic run in fifty ended in another state."}, "notes": ["A learned potential took the relaxation's first steps, and DFT finished it. No distortion of lower symmetry was looked for, except any that an order of spins or orbitals brings, so the crystal may be unstable against one.", "The values with spin–orbit coupling rest on a further run, with no atom moved. All the others leave it out. In our tests on four compounds of Pb, formation energies lay 0.12 eV per atom below measured enthalpies on average without the coupling, and 0.03 below with it.", "The hull is built from a list of measured and predicted phases of these elements, in the same method. Most of those were relaxed by a learned potential and then loosely by DFT, which in a few left the potential's cell as it was.", "Without spin–orbit coupling, which lowers free atoms of Tl, Pb, Bi and Po, the cohesive energy is too high.", "A label such as F1 counts that element's sites, in the structure's order.", "The formation energy is relative to bcc Na, fcc Pb and F₂ molecules.", "Our list of phases has no other structure of this formula, so none was compared.", "The gap of a halide in r²SCAN is typically 25 to 35% too narrow, by our tests."], "structure": {"cell": {"a": 9.392, "b": 6.693, "c": 8.294, "beta": 116.49}, "sites": [["Na", "4e", 0, 0.4736, 0.25], ["Pb", "4a", 0, 0, 0], ["F", "4e", 0, 0.1001, 0.25], ["F", "8f", 0.0336, 0.2952, 0.9663], ["F", "8f", 0.2374, 0.0485, 0.6326]], "relaxed_in": "r²SCAN", "before_relaxation": {"source": "a calculated one from the Alexandria database", "space_group": "C2/c", "cell": {"a": 9.595, "b": 6.854, "c": 8.441, "beta": 116.68}, "sites": [["Na", "4e", 0, 0.4755, 0.25], ["Pb", "4a", 0, 0, 0], ["F", "4e", 0, 0.0982, 0.25], ["F", "8f", 0.026, 0.2946, 0.9647], ["F", "8f", 0.2374, 0.038, 0.6301]]}}, "values": {"formation_energy_eV_per_atom": -2.372, "energy_above_hull_meV_per_atom": 21, "cohesive_energy_eV_per_atom": 3.56, "band_gap_eV": 3.61, "gap_is_direct": true, "least_direct_gap_eV": 3.61, "density_g_per_cm3": 4.63, "volume_Å3_per_atom": 16.67, "magnetic_order": "none", "formation_energy_with_spin_orbit_eV_per_atom": -2.33, "band_gap_with_spin_orbit_eV": 3.64, "least_direct_gap_with_spin_orbit_eV": 3.64, "dimensions_of_bonding": 3, "is_polar": false, "nearest_neighbours_Å": {"Pb–F": 2.02, "Na–F": 2.22}, "neighbours": {"Na": "7 F at 2.22 to 2.78 Å [distorted NaF₇ pentagonal bipyramid]", "Pb": "6 F (2 at 2.02, 2 at 2.04 and 2 at 2.18 Å) [PbF₆ octahedron, angles 84 to 96°]", "F1": "2 Pb at 2.18 Å (144° apart) and 1 Na at 2.50 Å", "F2": "1 Pb at 2.04 Å and 2 Na at 2.28 and 2.78 Å", "F3": "1 Pb at 2.02 Å and 1 Na at 2.22 Å"}, "shortest_distances_of_other_pairs_Å": {"Na–Pb": 3.79}, "lowest_mixture_of_other_formulas": [{"formula": "Na2PbF6", "space_group": "P4_2/mnm", "share_of_atoms": 0.643, "formation_energy_eV_per_atom": -2.577, "structure_is_by_analogy": true}, {"formula": "PbF4", "space_group": "I4_1/amd", "share_of_atoms": 0.357, "formation_energy_eV_per_atom": -2.059, "structure_is_from": "OQMD"}], "energy_above_that_mixture_meV_per_atom": 21}, "notes_on_the_results": {"notes": ["Through its 7 F, Na shares edges with 2 Na and 2 Pb, and corners with 4 Pb. Through its 6 F, Pb shares edges with 2 Na, and corners with 4 Na and 2 Pb (Pb–F–Pb 144°).", "The PbF₄ in the mixture lies 20 meV per atom below a measured form, which is in space group I4/mmm (COD 1528583).", "No moments survive from a start with parallel spins.", "The band gap is direct, at Γ."]}, "run_times": {"relaxation_and_ground_state": ["The learned potential PET-MAD, first guess at the structure, which DFT may not use (14 atoms): 11 s on 4 vCPUs (AMD EPYC).", "r²SCAN single point, 2 runs (14 atoms): 11 s (32 k-points) and 17 s (48 k-points, spin-polarised) on 4 vCPUs (Intel Xeon).", "r²SCAN single point (14 atoms, 189 k-points): 15 s on 16 vCPUs (Intel Xeon).", "r²SCAN relaxation (14 atoms, 48 k-points, 7 steps): 28 s on 16 vCPUs (Intel Xeon).", "r²SCAN single point with band energies (14 atoms, 48 k-points, bands at 106 k-points): 11 s on 16 vCPUs (Intel Xeon).", "r²SCAN single point with band energies (14 atoms, 48 k-points, bands at 5 k-points): 10 s on 4 vCPUs (Intel Xeon).", "r²SCAN+SOC single point with band energies (14 atoms, 32 k-points, bands at 10 k-points): 11 s on 16 vCPUs (Intel Xeon).", "Together these used 21 vCPU-minutes."]}}